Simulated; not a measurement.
{"formula": "Rb2CrO4", "space_group": "Pnma", "property": "spin–orbit splittings at the band edges", "method": {"name": "r²SCAN with spin–orbit coupling", "program": "dft", "known_error": "In our tests on 11 semiconductors with no atom heavier than tellurium, r²SCAN's split-off energies were typically 5% under the measured ones (in Carrier and Wei, arXiv:cond-mat/0403409), while its gaps are usually too narrow, and its spin splittings have had only one test against measurement (Sakano et al., arXiv:1205.3005)."}, "notes": ["The bands, and so the gap, were made self-consistent with spin–orbit coupling, with no atom moved.", "The crystal has an inversion, which with time reversal keeps every level twofold, so no band's spins are split.", "The remaining notes are on the crystal's structure and ground state.", "In a chromate or an alkali metal's vanadate, the gap in r²SCAN can be too wide, as four were by 15 to 23% in our tests."], "structure": {"cell": {"a": 8.007, "b": 6.042, "c": 10.714}, "sites": [["Rb", "4c", 0.0161, 0.25, 0.1964], ["Rb", "4c", 0.3327, 0.25, 0.9106], ["Cr", "4c", 0.2666, 0.25, 0.5786], ["O", "4c", 0.2053, 0.25, 0.4319], ["O", "4c", 0.471, 0.25, 0.5863], ["O", "8d", 0.1928, 0.0279, 0.6476]], "relaxed_in": "r²SCAN", "starting_structure": "a measured one from the Crystallography Open Database"}, "values": {"r²SCAN_gap_without_the_coupling_eV": 3.42, "r²SCAN_gap_with_the_coupling_eV": 3.42, "valence_top_at": "Γ", "conduction_bottom_at": "Γ", "valence_spin_splitting_meV": 0, "valence_spin_splitting_coefficient_α_eV_Å": 0, "conduction_spin_splitting_meV": 0, "conduction_spin_splitting_coefficient_α_eV_Å": 0}, "ground_state": {"method": "r²SCAN", "program": "dft", "energy_above_hull_meV_per_atom": 0, "magnetic_order": "none"}, "notes_on_the_results": {"notes": ["Without the coupling, neither edge is a threefold level that lies clear of the other bands, so no split-off energy is given."]}, "run_times": {"this_property": ["r²SCAN+SOC single point with band energies (28 atoms, 24 k-points, with a search for the band edges over many further k-points): 29 s on 16 vCPUs (AMD EPYC)."]}}